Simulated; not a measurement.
{"material": "amorphous Si₁O₀.₈N₀.₈ on monolayer WS₂", "family": "amorphous insulators on monolayer channels", "design": {"channel": "WS2", "host": "Si", "guest": null, "share": 0.5, "nitrogen": 0.5}, "what": "one periodic stack of amorphous Si₁O₀.₈N₀.₈ and monolayer WS₂, with two interfaces", "formula": "W12H8N44O44S24Si53", "method": "A stack is periodic, with one perfect trigonal prismatic sheet of 12 formula units between the two faces of a film of the insulator. The film was melted and quenched alone by the learned potential PET-MAD, with every mass set to 25 u, and four hydrogens on each face, which extra anions balance (two H₂O in an oxide). Restraints kept it within 21 Å, the anions apart, and each hydrogen on an anion near its face. That potential, with D3's dispersion, laid the sheet on the film and set the stack's height. Then r²SCAN+rVV10 relaxed its atoms for up to about eight steps at Γ, and r²SCAN at one other k-point lined up the sheet and the film's middle by the potentials at their atoms. The insulator's edges are medians over 5 cells of the glass alone, which PET-MAD quenched and r²SCAN relaxed. They are from PBE0 with 1/ε∞ of exact exchange, in one snapshot of PET-MAD's zero-point and 300 K vibrations. The sheet is cut from the 2H crystal, as r²SCAN+rVV10 relaxes that. Its edges are the free sheet's in HSE06, each moved as spin–orbit coupling moves r²SCAN's. The code is our DFT code, but for the crystal, the spin–orbit shifts and the glass's ε∞, which are VASP's.", "check_against_measurements": {"summary": "This method failed its check, against 20 barriers for holes by photoemission on MoS₂ and WS₂ of one or more layers. A change of insulator was 1.31 eV off (root mean square), where 0.5 was allowed and predicting no change gives 1.28. The values were 1.0 eV off, and the worst, one each of TiO₂ and ZnO, 2.5 eV. Three changes of channel on silica were 0.95 eV off, against 0.57. Six conduction edges by internal photoemission were from 0.4 eV too low to 1.4 eV too high. These figures are from before hydrogen was tethered to the anions in the melt. The channel's gap, which the barrier for electrons subtracts, is unchecked, as are the density, the permittivity and the bonds.", "properties": {}}, "caveats": ["The barriers rest on the dipoles of the film's faces, which the potential and the assumed amount of hydrogen set, and the standard errors leave that out. The potential feels no long-range field, and nothing keeps a film unpolarised. So a stack's barriers are for the film's middle, between faces whose own can differ by 2 eV. An insulator that is grown on a sheet may meet it quite differently, and its screening of the sheet's gap isn't included.", "A stack has a gap if r²SCAN gives it over 0.3 eV at its one k-point. The others are averaged in, and the mean is unsound if they are the majority.", "By our own rule, a cell is partly crystallised if its cations' strongest Bragg peak is over half a perfect crystal's. Glassy ones have 0.15 to 0.4 of it, and some lie between.", "The hybrid's gaps of these glasses can miss those of real films by about 2 eV either way. Silica's is 9.9 eV against a measured 8.9 (Afanas'ev and Stesmans, 2000).", "The quick quench leaves defects in some films, such as molecules of water, or silicon with under four anions."], "against_photoemission": "This very pair wasn't compared. In the check's SiO₂ on monolayer WS₂, the barrier for holes is 0.97 eV above one group's measured value. In the check's SiO₂ on multilayer WS₂, the insulator's conduction edge over the channel's valence edge is 0.59 eV above one group's measured value, and the barrier for holes is 0.85 eV above one group's measured value. Nitrogen moves the valence edge, and this design may miss by another amount.", "this_stack": {"electron_barrier_ev": 1.803, "hole_barrier_ev": 2.535, "r2scan_gap_at_one_k_point_ev": 1.731}, "mean_of_all_stacks": {"electron_barrier_ev": 2.392, "hole_barrier_ev": 1.946, "percent_with_a_gap": 81.25}, "partly_crystallised": false, "strongest_bragg_peak_of_the_cations": 0.179, "closest_pair_across_without_hydrogen": {"atoms": "S–O", "angstrom": 2.92}, "hydrogens_on_no_anion": 0, "oxygens_with_two_or_more_hydrogens": 1, "silicons_with_under_four_anions": 3, "quench_ps": 13.8, "structure_from_learned_potential": {"lattice_angstrom": [[10.97, 0.0, 0.0], [-5.485, 9.5, 0.0], [0.0, 0.0, 28.237]], "sites_fractional": [["W", 0.1636, 0.6814, 0.0491], ["S", 0.8307, 0.3482, 0.9933], ["S", 0.8301, 0.348, 0.1042], ["W", 0.3304, 0.015, 0.0489], ["S", 0.9978, 0.6814, 0.9934], ["S", 0.9971, 0.6824, 0.1041], ["W", 0.1636, 0.1815, 0.0487], ["S", 0.8289, 0.8472, 0.9938], ["S", 0.8311, 0.8488, 0.1041], ["W", 0.3306, 0.5151, 0.0494], ["S", 0.9974, 0.1821, 0.9935], ["S", 0.9974, 0.1818, 0.104], ["W", 0.4972, 0.8484, 0.0495], ["S", 0.1652, 0.5154, 0.9938], ["S", 0.1636, 0.5147, 0.1045], ["W", 0.4975, 0.3482, 0.049], ["S", 0.1651, 0.0155, 0.9934], ["S", 0.1621, 0.0149, 0.1033], ["W", 0.6636, 0.6814, 0.0493], ["S", 0.331, 0.3489, 0.9943], ["S", 0.3303, 0.3474, 0.1043], ["W", 0.8302, 0.015, 0.0489], ["S", 0.4971, 0.682, 0.9944], ["S", 0.4974, 0.6815, 0.1048], ["W", 0.6642, 0.1817, 0.0486], ["S", 0.3308, 0.8482, 0.9939], ["S", 0.3299, 0.8488, 0.1044], ["W", 0.831, 0.5149, 0.0488], ["S", 0.497, 0.1816, 0.9935], ["S", 0.4977, 0.1819, 0.1038], ["W", 0.997, 0.848, 0.0485], ["S", 0.6634, 0.515, 0.9938], ["S", 0.6641, 0.5148, 0.1043], ["W", 0.9971, 0.3487, 0.0489], ["S", 0.663, 0.0142, 0.9937], ["S", 0.6643, 0.0163, 0.1043], ["Si", 0.9292, 0.7843, 0.3702], ["N", 0.4347, 0.1743, 0.684], ["N", 0.4402, 0.3985, 0.4068], ["Si", 0.8382, 0.3533, 0.7484], ["Si", 0.958, 0.3716, 0.3724], ["O", 0.0275, 0.7394, 0.7538], ["N", 0.4975, 0.475, 0.7202], ["N", 0.1714, 0.6609, 0.4558], ["N", 0.4095, 0.927, 0.4312], ["Si", 0.1434, 0.1394, 0.773], ["N", 0.2976, 0.6237, 0.2689], ["N", 0.6814, 0.2757, 0.7224], ["N", 0.4141, 0.4277, 0.5094], ["Si", 0.5373, 0.2324, 0.3107], ["N", 0.8514, 0.2698, 0.4159], ["Si", 0.4881, 0.2668, 0.4084], ["Si", 0.2064, 0.5269, 0.444], ["N", 0.1028, 0.222, 0.8178], ["N", 0.1326, 0.4445, 0.3922], ["Si", 0.8036, 0.5164, 0.395], ["Si", 0.4709, 0.065, 0.4707], ["Si", 0.2417, 0.3939, 0.5325], ["O", 0.007, 0.0845, 0.7395], ["O", 0.0027, 0.5529, 0.2705], ["Si", 0.4506, 0.301, 0.7195], ["O", 0.5357, 0.4518, 0.6005], ["N", 0.6555, 0.1515, 0.4709], ["N", 0.1147, 0.9708, 0.5587], ["N", 0.8854, 0.4691, 0.3524], ["O", 0.5442, 0.9514, 0.5671], ["N", 0.1057, 0.5048, 0.7952], ["Si", 0.458, 0.292, 0.5156], ["Si", 0.3167, 0.8092, 0.4758], ["O", 0.1985, 0.9283, 0.696], ["O", 0.9256, 0.9245, 0.3807], ["N", 0.567, 0.3969, 0.3246], ["Si", 0.4555, 0.6319, 0.856], ["N", 0.3026, 0.2575, 0.7511], ["Si", 0.2769, 0.3873, 0.8688], ["N", 0.8098, 0.5965, 0.2746], ["O", 0.7549, 0.0117, 0.7174], ["Si", 0.334, 0.8053, 0.2775], ["O", 0.8357, 0.4836, 0.7778], ["N", 0.5219, 0.5936, 0.3146], ["O", 0.2539, 0.2357, 0.8882], ["N", 0.8795, 0.2373, 0.7838], ["N", 0.4382, 0.2018, 0.4635], ["Si", 0.1868, 0.1395, 0.5797], ["Si", 0.4848, 0.5378, 0.5675], ["O", 0.6291, 0.877, 0.4901], ["Si", 0.787, 0.8413, 0.5895], ["N", 0.6084, 0.2135, 0.6145], ["Si", 0.6796, 0.5765, 0.3133], ["O", 0.8529, 0.0456, 0.4424], ["N", 0.6477, 0.6395, 0.4616], ["Si", 0.2854, 0.0467, 0.6569], ["O", 0.0176, 0.7549, 0.5022], ["Si", 0.5978, 0.1755, 0.6771], ["O", 0.3702, 0.7316, 0.5142], ["N", 0.3422, 0.9511, 0.51], ["N", 0.3972, 0.8701, 0.3293], ["Si", 0.2843, 0.9996, 0.5567], ["Si", 0.1346, 0.3079, 0.3615], ["O", 0.807, 0.9547, 0.8033], ["O", 0.251, 0.474, 0.7273], ["Si", 0.2911, 0.2477, 0.2698], ["O", 0.6665, 0.1456, 0.8816], ["N", 0.588, 0.7133, 0.5565], ["N", 0.4846, 0.1479, 0.3666], ["O", 0.6134, 0.7166, 0.7629], ["O", 0.0088, 0.6776, 0.662], ["Si", 0.1249, 0.1091, 0.8578], ["N", 0.7663, 0.6347, 0.3681], ["N", 0.7014, 0.285, 0.2839], ["N", 0.773, 0.9643, 0.6179], ["O", 0.4353, 0.8895, 0.2313], ["O", 0.209, 0.6874, 0.7149], ["Si", 0.6276, 0.6519, 0.7121], ["N", 0.1274, 0.4138, 0.8726], ["Si", 0.4814, 0.5255, 0.4524], ["O", 0.6009, 0.7543, 0.6768], ["N", 0.3592, 0.7132, 0.8524], ["O", 0.9898, 0.2767, 0.3329], ["N", 0.8737, 0.5079, 0.4505], ["N", 0.7786, 0.6409, 0.7082], ["Si", 0.6926, 0.7685, 0.4991], ["Si", 0.9875, 0.0398, 0.4229], ["Si", 0.515, 0.0306, 0.6094], ["N", 0.0038, 0.9851, 0.8923], ["Si", 0.7211, 0.7838, 0.8066], ["Si", 0.741, 0.0951, 0.4283], ["O", 0.1367, 0.2421, 0.5563], ["O", 0.6253, 0.7342, 0.8542], ["O", 0.3039, 0.0315, 0.1905], ["Si", 0.7656, 0.3252, 0.4516], ["Si", 0.2546, 0.0133, 0.2451], ["Si", 0.1388, 0.5283, 0.7352], ["O", 0.1558, 0.0337, 0.8121], ["Si", 0.1131, 0.7604, 0.7051], ["N", 0.2774, 0.3498, 0.3225], ["O", 0.7732, 0.4768, 0.6266], ["N", 0.5661, 0.0046, 0.6638], ["O", 0.0547, 0.9937, 0.465], ["O", 0.6624, 0.3671, 0.4151], ["Si", 0.8459, 0.6361, 0.6511], ["N", 0.3351, 0.9736, 0.611], ["Si", 0.4726, 0.974, 0.3738], ["Si", 0.8382, 0.4577, 0.2921], ["O", 0.8184, 0.7104, 0.8044], ["Si", 0.354, 0.4365, 0.7581], ["N", 0.3751, 0.4808, 0.8167], ["Si", 0.2059, 0.5751, 0.8437], ["O", 0.35, 0.3997, 0.2406], ["Si", 0.0193, 0.6657, 0.4576], ["Si", 0.5258, 0.8231, 0.5362], ["N", 0.1849, 0.8312, 0.2581], ["Si", 0.4479, 0.4373, 0.3488], ["N", 0.8264, 0.733, 0.6127], ["O", 0.111, 0.1821, 0.397], ["Si", 0.3705, 0.5238, 0.2795], ["Si", 0.0328, 0.3308, 0.8182], ["N", 0.3498, 0.1825, 0.5564], ["O", 0.6225, 0.3615, 0.535], ["O", 0.3219, 0.5012, 0.5768], ["O", 0.3743, 0.5835, 0.4384], ["Si", 0.86, 0.6373, 0.7613], ["O", 0.0151, 0.8058, 0.322], ["O", 0.159, 0.4233, 0.4913], ["O", 0.9811, 0.4286, 0.7137], ["N", 0.8442, 0.8639, 0.5288], ["O", 0.4023, 0.5163, 0.9008], ["O", 0.0109, 0.7478, 0.4104], ["Si", 0.6385, 0.3739, 0.5949], ["Si", 0.0039, 0.8942, 0.5133], ["Si", 0.6788, 0.9326, 0.6672], ["N", 0.3882, 0.163, 0.2763], ["Si", 0.8603, 0.0744, 0.7611], ["O", 0.6394, 0.0121, 0.3842], ["O", 0.198, 0.1236, 0.6367], ["O", 0.1588, 0.0986, 0.2499], ["Si", 0.0145, 0.7111, 0.2775], ["H", 0.7218, 0.2139, 0.2684], ["H", 0.21, 0.5713, 0.2482], ["H", 0.3273, 0.9624, 0.1791], ["H", 0.5281, 0.9011, 0.2322], ["H", 0.6935, 0.1712, 0.8491], ["H", 0.9715, 0.0036, 0.9234], ["H", 0.5976, 0.0468, 0.8802], ["H", 0.9401, 0.8873, 0.8799]]}, "structure_after_r2scan": {"lattice_angstrom": [[10.97, 0.0, 0.0], [-5.485, 9.5, 0.0], [0.0, 0.0, 28.237]], "sites_fractional": [["W", 0.1493, 0.6997, 0.0497], ["S", 0.8164, 0.3668, 0.9939], ["S", 0.8167, 0.3671, 0.1052], ["W", 0.3167, 0.0341, 0.0501], ["S", 0.9831, 0.7001, 0.9939], ["S", 0.983, 0.7005, 0.1053], ["W", 0.1497, 0.2003, 0.0498], ["S", 0.8151, 0.8659, 0.9944], ["S", 0.8167, 0.8668, 0.1053], ["W", 0.3166, 0.5338, 0.05], ["S", 0.983, 0.2001, 0.994], ["S", 0.983, 0.2005, 0.1052], ["W", 0.4838, 0.8667, 0.0501], ["S", 0.1505, 0.5339, 0.9941], ["S", 0.1493, 0.5333, 0.1054], ["W", 0.4831, 0.3668, 0.0499], ["S", 0.1514, 0.0342, 0.9944], ["S", 0.1483, 0.0335, 0.1049], ["W", 0.6492, 0.6996, 0.05], ["S", 0.3164, 0.3671, 0.9948], ["S", 0.3162, 0.3665, 0.1056], ["W", 0.8162, 0.0335, 0.0498], ["S", 0.4831, 0.7005, 0.9944], ["S", 0.4832, 0.6999, 0.1058], ["W", 0.6499, 0.2003, 0.0497], ["S", 0.317, 0.8671, 0.9945], ["S", 0.3162, 0.8658, 0.1049], ["W", 0.8164, 0.5335, 0.0497], ["S", 0.483, 0.2002, 0.9942], ["S", 0.484, 0.2008, 0.1054], ["W", 0.9832, 0.867, 0.0495], ["S", 0.6493, 0.5333, 0.9942], ["S", 0.6499, 0.5332, 0.1054], ["W", 0.9832, 0.3671, 0.0496], ["S", 0.6493, 0.0329, 0.9943], ["S", 0.6502, 0.034, 0.1056], ["Si", 0.9245, 0.776, 0.3698], ["N", 0.4367, 0.1669, 0.685], ["N", 0.4445, 0.395, 0.4066], ["Si", 0.8359, 0.3509, 0.7494], ["Si", 0.9573, 0.3634, 0.3726], ["O", 0.0355, 0.7299, 0.7526], ["N", 0.5072, 0.4723, 0.7206], ["N", 0.1735, 0.6558, 0.4554], ["N", 0.408, 0.9222, 0.4305], ["Si", 0.158, 0.1413, 0.7746], ["N", 0.3009, 0.621, 0.2671], ["N", 0.6711, 0.279, 0.7241], ["N", 0.4163, 0.423, 0.5092], ["Si", 0.5405, 0.2271, 0.3105], ["N", 0.8498, 0.2593, 0.4153], ["Si", 0.4951, 0.2652, 0.408], ["Si", 0.2097, 0.5219, 0.4441], ["N", 0.1127, 0.2279, 0.8172], ["N", 0.1325, 0.4376, 0.3927], ["Si", 0.8166, 0.523, 0.3975], ["Si", 0.471, 0.06, 0.4703], ["Si", 0.2438, 0.3877, 0.5325], ["O", 0.0224, 0.088, 0.74], ["O", 0.0059, 0.5466, 0.2711], ["Si", 0.477, 0.2989, 0.7231], ["O", 0.5361, 0.4458, 0.6001], ["N", 0.6551, 0.1431, 0.4704], ["N", 0.1178, 0.9658, 0.5592], ["N", 0.8857, 0.4625, 0.3533], ["O", 0.5471, 0.947, 0.5667], ["N", 0.1105, 0.5058, 0.7928], ["Si", 0.462, 0.2883, 0.5158], ["Si", 0.3181, 0.8051, 0.4756], ["O", 0.202, 0.9196, 0.6951], ["O", 0.9324, 0.9201, 0.3816], ["N", 0.5665, 0.3901, 0.3243], ["Si", 0.4628, 0.6345, 0.854], ["N", 0.3217, 0.2537, 0.7541], ["Si", 0.2824, 0.3914, 0.8682], ["N", 0.8142, 0.5918, 0.2754], ["O", 0.7702, 0.0152, 0.7158], ["Si", 0.3363, 0.8018, 0.2764], ["O", 0.8368, 0.4818, 0.7788], ["N", 0.5228, 0.5868, 0.3135], ["O", 0.2551, 0.24, 0.8896], ["N", 0.884, 0.2361, 0.7832], ["N", 0.4436, 0.1999, 0.4632], ["Si", 0.1903, 0.1349, 0.5802], ["Si", 0.4862, 0.5327, 0.5676], ["O", 0.6299, 0.8707, 0.4893], ["Si", 0.7981, 0.8409, 0.5901], ["N", 0.6107, 0.2083, 0.6149], ["Si", 0.6797, 0.569, 0.3129], ["O", 0.8558, 0.0382, 0.4429], ["N", 0.6519, 0.6345, 0.4617], ["Si", 0.2898, 0.0426, 0.6574], ["O", 0.0228, 0.7517, 0.502], ["Si", 0.5975, 0.17, 0.6776], ["O", 0.3713, 0.7282, 0.5139], ["N", 0.3422, 0.9467, 0.5094], ["N", 0.4027, 0.8681, 0.3279], ["Si", 0.2878, 0.9944, 0.5574], ["Si", 0.1354, 0.3021, 0.3621], ["O", 0.8173, 0.9561, 0.8021], ["O", 0.2462, 0.4548, 0.7267], ["Si", 0.2921, 0.2427, 0.2711], ["O", 0.7004, 0.0979, 0.8795], ["N", 0.5869, 0.7063, 0.5552], ["N", 0.4903, 0.1439, 0.3667], ["O", 0.6223, 0.7184, 0.7622], ["O", 0.0122, 0.6727, 0.6599], ["Si", 0.1253, 0.1142, 0.8593], ["N", 0.7634, 0.6276, 0.3673], ["N", 0.7053, 0.2804, 0.2834], ["N", 0.7814, 0.963, 0.6172], ["O", 0.4347, 0.8896, 0.2302], ["O", 0.2114, 0.6742, 0.7103], ["Si", 0.6341, 0.6495, 0.7122], ["N", 0.1339, 0.4201, 0.8708], ["Si", 0.485, 0.5214, 0.4523], ["O", 0.6094, 0.7531, 0.6764], ["N", 0.3678, 0.7168, 0.8492], ["O", 0.9909, 0.2694, 0.3332], ["N", 0.8752, 0.4942, 0.454], ["N", 0.7877, 0.6427, 0.7079], ["Si", 0.6946, 0.7629, 0.4997], ["Si", 0.9919, 0.0352, 0.4238], ["Si", 0.52, 0.0252, 0.6099], ["N", 0.9982, 0.997, 0.8942], ["Si", 0.73, 0.7854, 0.8057], ["Si", 0.7417, 0.0855, 0.4291], ["O", 0.1391, 0.2359, 0.5561], ["O", 0.6335, 0.7357, 0.8532], ["O", 0.2922, 0.0267, 0.1911], ["Si", 0.7651, 0.3155, 0.4511], ["Si", 0.2528, 0.008, 0.2465], ["Si", 0.1385, 0.5168, 0.7329], ["O", 0.1586, 0.0341, 0.8159], ["Si", 0.1179, 0.7514, 0.7031], ["N", 0.2775, 0.3439, 0.3231], ["O", 0.7715, 0.4689, 0.6285], ["N", 0.5751, 0.0028, 0.6642], ["O", 0.0603, 0.9873, 0.4649], ["O", 0.6687, 0.3671, 0.4152], ["Si", 0.8491, 0.6322, 0.6503], ["N", 0.3404, 0.9691, 0.6112], ["Si", 0.476, 0.969, 0.3736], ["Si", 0.8421, 0.4521, 0.2931], ["O", 0.8293, 0.7139, 0.8036], ["Si", 0.361, 0.43, 0.7572], ["N", 0.3819, 0.4813, 0.8157], ["Si", 0.2143, 0.5796, 0.8404], ["O", 0.349, 0.3928, 0.2411], ["Si", 0.0186, 0.6522, 0.4606], ["Si", 0.5275, 0.8178, 0.536], ["N", 0.1855, 0.8262, 0.2595], ["Si", 0.4487, 0.4321, 0.3487], ["N", 0.8277, 0.7223, 0.6097], ["O", 0.1139, 0.1774, 0.3979], ["Si", 0.3725, 0.5201, 0.2789], ["Si", 0.0392, 0.3343, 0.8173], ["N", 0.3522, 0.1773, 0.5558], ["O", 0.626, 0.3567, 0.5354], ["O", 0.3228, 0.4948, 0.5768], ["O", 0.3777, 0.5794, 0.4381], ["Si", 0.8675, 0.6373, 0.7609], ["O", 0.0182, 0.798, 0.3237], ["O", 0.162, 0.418, 0.4912], ["O", 0.9758, 0.4211, 0.713], ["N", 0.8479, 0.8608, 0.5283], ["O", 0.4085, 0.5218, 0.8996], ["O", 0.9855, 0.7124, 0.4103], ["Si", 0.6393, 0.3684, 0.5956], ["Si", 0.0075, 0.89, 0.514], ["Si", 0.6888, 0.9311, 0.667], ["N", 0.39, 0.1579, 0.2764], ["Si", 0.8734, 0.0762, 0.7601], ["O", 0.6399, 0.001, 0.3851], ["O", 0.2024, 0.1195, 0.6369], ["O", 0.157, 0.0931, 0.2536], ["Si", 0.015, 0.7036, 0.2784], ["H", 0.7091, 0.2245, 0.2555], ["H", 0.2177, 0.5703, 0.2445], ["H", 0.317, 0.9604, 0.178], ["H", 0.529, 0.9051, 0.2293], ["H", 0.7249, 0.1117, 0.8464], ["H", 0.9533, 0.0264, 0.9195], ["H", 0.6144, 0.0082, 0.8806], ["H", 0.9317, 0.8992, 0.8821]]}, "definitions": "The barrier for holes is the channel's valence edge less the insulator's, and that for electrons is the insulator's conduction edge less the channel's. By our own rule, the glass's valence edge passes over one filled level for every 20 anions, which in oxides usually puts it 0.2 to 0.7 eV under the highest, and with nitrogen can put it further. Its conduction edge passes over up to as many empty levels that are spread over fewer than ten atoms.", "run_times": ["r²SCAN and HSE06 on the channel in our DFT code, 2 runs (3 to 12 atoms): 22 to 28 s each on 16 vCPUs (AMD EPYC, Intel Xeon).", "melt, quench and vibrations of the glass with PET-MAD, 6 runs (125 atoms): 1,807 to 3,124 s each on 4 vCPUs (AMD EPYC).", "r²SCAN relaxation of the glass in our DFT code, 5 runs (125 atoms): 89 to 434 s each on 16 vCPUs (AMD EPYC).", "levels of the glass in our DFT code, once with HSE06 and twice with dielectric-dependent PBE0, 5 runs (125 atoms): 281 to 481 s each on 16 vCPUs (AMD EPYC, Intel Xeon).", "r²SCAN relaxation of the glass in our DFT code, with no result: 279 s on 16 vCPUs (AMD EPYC).", "melt and quench of the film with PET-MAD, 16 runs (149 atoms): 1,593 to 3,053 s each on 4 vCPUs (AMD EPYC, Intel Xeon).", "relaxation of the sheet on the film with PET-MAD and D3, 16 runs (185 atoms): 352 to 789 s each on 4 vCPUs (AMD EPYC, Intel Xeon).", "r²SCAN+rVV10 relaxation of the stack in our DFT code, 16 runs (185 atoms): 47 to 224 s each on 16 vCPUs (AMD EPYC, Intel Xeon)."]}